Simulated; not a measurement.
{"formula": "Pd3Ag5Au2", "space_group": "P-1", "property": "Mössbauer parameters", "of": {"nucleus": "197Au"}, "method": {"name": "r²SCAN", "program": "dft", "known_error": "Those of linear gold(I) were 11 to 38% too small, and those of square-planar gold(III) up to 1.9 mm/s off, most of all where the measured one is near zero."}, "notes": ["Spin–orbit coupling is left out, which can move the gradients at and beside Au. In our tests it moved some heavy elements' by next to nothing, and Bi's in Bi₂Se₃ by over half.", "Where the asymmetry is near 1, the signs and Vzz's axis say little."], "caution": "Some of these results are doubtful; see the notes after them.", "values": {"sites": {"Au1": {"isomer_shift_mm_per_s": null, "quadrupole_splitting_mm_per_s": -0.65, "Vzz_1e21_V_per_m2": -5.51, "asymmetry": 0.85, "Vzz_axis": "at 15° to its shortest bond (to Pd)"}, "Au2": {"isomer_shift_mm_per_s": null, "quadrupole_splitting_mm_per_s": -0.32, "Vzz_1e21_V_per_m2": -2.98, "asymmetry": 0.3, "Vzz_axis": "at 35° to its shortest bond (to Pd)"}}}, "structure": {"cell": {"a": 7.556, "b": 7.559, "c": 7.554, "alpha": 106.38, "beta": 115.07, "gamma": 106.94}, "sites": [["Pd", "2i", 0.0214, 0.4474, 0.1725], ["Pd", "2i", 0.2248, 0.049, 0.5751], ["Pd", "2i", 0.4277, 0.6526, 0.977], ["Ag", "2i", 0.0756, 0.3501, 0.5286], ["Ag", "2i", 0.1256, 0.2522, 0.8731], ["Ag", "2i", 0.174, 0.151, 0.2273], ["Ag", "2i", 0.3228, 0.8471, 0.2727], ["Ag", "2i", 0.3729, 0.7473, 0.6214], ["Au", "2i", 0.2744, 0.9479, 0.922], ["Au", "2i", 0.4735, 0.5507, 0.3196]], "relaxed_in": "r²SCAN", "starting_structure": "a calculated one from the Alexandria database"}, "ground_state": {"method": "r²SCAN", "program": "dft", "energy_above_hull_meV_per_atom": 9, "magnetic_order": "none"}, "notes_on_the_results": {"notes": ["The parameters are for atoms at rest. Velocities are for the γ ray of 77.3 keV. The splitting has the sign of eQVzz, for the ground level's tabulated quadrupole moment Q of +547 mb (Stone, IAEA, INDC(NDS)-0833, 2021). A site's number counts its element's sites in the structure's order.", "At Au1 the isomer shift comes out as +1.00 mm/s.", "At Au2 the isomer shift comes out as +0.99 mm/s.", "At Au2, a coarser mesh of k-points changes the quadrupole splitting by 0.02 mm/s.", "By Löwdin's projections in the DFT code, Au1's d orbitals hold 9.78 electrons, and dxy + dx²−y² − (dxz + dyz)/2 − dz² is +0.01, with z along the axis of Vzz; Au2's d orbitals hold 9.78 electrons, and dxy + dx²−y² − (dxz + dyz)/2 − dz² is 0.00, with z along the axis of Vzz. These counts move charge from anions to cations, so they compare only between sites with like neighbours, and to about 0.03 electron. A positive imbalance makes Vzz more positive, but uneven p orbitals, which aren't counted, often outweigh it.", "The isomer shift is against a source in Pt, from the density at the nucleus by a straight line that is fitted to the measured shifts of 12 sites. It misses those by nearly a fifth of their range, so the shift isn't given as a value."]}, "run_times": {"this_property": ["r²SCAN single point with electric field gradients (20 atoms, 648 k-points): 1.7 min on 16 vCPUs (Intel Xeon).", "r²SCAN single point with electric field gradients on a coarser k-mesh as a check (20 atoms, 294 k-points): 68 s on 16 vCPUs (Intel Xeon).", "r²SCAN single point (20 atoms, 294 k-points): 1.9 min on 16 vCPUs (Intel Xeon).", "Together these used 75 vCPU-minutes."]}}